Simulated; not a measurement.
{"material": "amorphous Hf₀.₇Zn₀.₃O₁.₇ on 4H-SiC", "family": "amorphous insulators on GaN and silicon carbide", "design": {"channel": "4H-SiC", "host": "Hf", "guest": "Zn", "share": 0.3, "nitrogen": 0}, "what": "one cell of amorphous Hf₀.₇Zn₀.₃O₁.₇", "formula": "Hf28Zn12O68", "method": "Quenched from the melt with the learned potential PET-MAD, which also gave the vibrations, and relaxed with its cell in r²SCAN (our DFT code). The gap with vibrations is from one snapshot, so its difference from the gap at rest is noisy. A gap is at Γ. It passes over one filled level for every 20 anions, and up to as many empty ones that are spread over fewer than ten atoms. The optical permittivity is from r²SCAN in VASP.", "check_against_measurements": {"summary": "Barriers for holes were compared with 18 photoemission values from three groups, mostly of simple oxides on GaN. A change of insulator within one group's values was 0.63 eV off, against 1.03 eV for predicting no change, but among the metal oxides alone it was hardly better than predicting no change. Barriers for electrons failed the same check (1.6 eV off, no better than no change), and oxynitrides, the interface's own dipole and the other properties are unchecked.", "properties": {"barrier for holes": {"bar": "missed, with an error in a change of 0.63 eV, where 0.5 was allowed and predicting no change gives 1.03", "least_change_taken_as_resolved": "0.65 eV"}}, "failed": {"barrier for electrons": "an error in a change of 1.63 eV, against a bar of 0.50 and 1.60 for predicting no change"}}, "known_limit": "Against 12 measured cases on GaN and SiC, ten of this method's conduction edges were within about 0.8 eV, as often high as low. MgO's was about 3 eV too low, and that of an oxide of Al and Ti 1.5 eV too high. So a change in the barrier for electrons between insulators was no better than predicting none.", "caveats": ["By our own rule, a cell is partly crystallised if its cations' strongest Bragg peak is over half a perfect crystal's. Glassy ones have 0.15 to 0.4 of it, and some lie between.", "The hybrid's gaps of these glasses can miss those of real films by about 2 eV either way. Silica's is 9.9 eV against a measured 8.9 (Afanas'ev and Stesmans, 2000), and MgO's barriers on GaN are 2.3 eV for holes and 0.1 for electrons, against a measured 1.2 and 2.8 (Supardan and colleagues, 2019)."], "quench_ps": 15.0, "partly_crystallised": false, "density_g_cm3": 8.211, "optical_permittivity_zz": 4.042, "gap_ev": {"r2scan": 4.004, "hse06": 5.166, "dielectric_dependent_pbe0": 5.887, "dielectric_dependent_pbe0_with_vibrations": 5.719}, "cations": {"Hf": {"anions_around": 6.321, "median_bond_angstrom": 2.096}, "Zn": {"anions_around": 3.75, "median_bond_angstrom": 1.956}}, "largest_force_left_ev_angstrom": 0.051, "structure_from_learned_potential": {"lattice_angstrom": [[11.149, 0.0, 0.0], [0.0, 11.149, 0.0], [0.0, 0.0, 11.149]], "sites_fractional": [["Hf", 0.6576, 0.8415, 0.3419], ["O", 0.0771, 0.5873, 0.6515], ["O", 0.6531, 0.7096, 0.9502], ["Hf", 0.8223, 0.1438, 0.368], ["Zn", 0.2453, 0.0692, 0.9167], ["O", 0.2351, 0.6228, 0.3254], ["O", 0.8516, 0.5207, 0.51], ["Zn", 0.0314, 0.8035, 0.2735], ["O", 0.1812, 0.2755, 0.6931], ["O", 0.8526, 0.1207, 0.551], ["O", 0.1726, 0.9071, 0.9721], ["O", 0.8555, 0.3266, 0.3654], ["O", 0.994, 0.5198, 0.3343], ["O", 0.3643, 0.0844, 0.7989], ["Zn", 0.5527, 0.2856, 0.9277], ["Hf", 0.0295, 0.9384, 0.8624], ["Zn", 0.5086, 0.7305, 0.8655], ["O", 0.6912, 0.4504, 0.1801], ["Hf", 0.1326, 0.4371, 0.7537], ["Hf", 0.3542, 0.2174, 0.6773], ["O", 0.8591, 0.2244, 0.7917], ["Hf", 0.3501, 0.2129, 0.1481], ["Hf", 0.7776, 0.0792, 0.8671], ["Zn", 0.1109, 0.3018, 0.0284], ["O", 0.8575, 0.7826, 0.6211], ["O", 0.2235, 0.3459, 0.2488], ["O", 0.7572, 0.1024, 0.2004], ["Hf", 0.1567, 0.6345, 0.486], ["O", 0.9244, 0.0417, 0.9742], ["O", 0.9636, 0.4892, 0.8426], ["O", 0.534, 0.9895, 0.2966], ["O", 0.451, 0.0839, 0.0841], ["Hf", 0.4716, 0.1138, 0.4241], ["Hf", 0.2044, 0.7392, 0.0288], ["O", 0.4512, 0.2616, 0.3054], ["Zn", 0.5022, 0.0023, 0.7391], ["O", 0.0771, 0.6772, 0.147], ["O", 0.78, 0.9574, 0.4075], ["O", 0.332, 0.7922, 0.1574], ["Hf", 0.3585, 0.4925, 0.9485], ["Hf", 0.3475, 0.906, 0.2967], ["O", 0.0917, 0.0223, 0.5524], ["Hf", 0.1427, 0.0879, 0.3941], ["Hf", 0.791, 0.7971, 0.0406], ["Hf", 0.987, 0.3943, 0.4769], ["Zn", 0.5616, 0.3946, 0.277], ["O", 0.0885, 0.8129, 0.7308], ["Hf", 0.9551, 0.6734, 0.7667], ["O", 0.1994, 0.4018, 0.9165], ["O", 0.1035, 0.0881, 0.8012], ["Zn", 0.0491, 0.8621, 0.5701], ["Hf", 0.7949, 0.5078, 0.3191], ["Hf", 0.6198, 0.0308, 0.1098], ["O", 0.4633, 0.8318, 0.7308], ["Hf", 0.4936, 0.473, 0.6937], ["O", 0.7448, 0.6821, 0.3683], ["O", 0.6543, 0.1609, 0.9701], ["O", 0.4239, 0.4895, 0.3372], ["O", 0.0982, 0.6564, 0.9009], ["O", 0.6737, 0.0101, 0.73], ["O", 0.9101, 0.859, 0.1655], ["O", 0.6591, 0.3891, 0.6696], ["O", 0.6533, 0.4593, 0.4159], ["O", 0.6454, 0.1814, 0.4218], ["O", 0.2974, 0.1903, 0.4817], ["O", 0.7119, 0.4023, 0.9175], ["O", 0.9713, 0.3579, 0.6551], ["O", 0.703, 0.9448, 0.9725], ["O", 0.2873, 0.7144, 0.5772], ["O", 0.171, 0.91, 0.3296], ["Hf", 0.4558, 0.7848, 0.5598], ["O", 0.2035, 0.1675, 0.0528], ["O", 0.492, 0.1234, 0.601], ["Zn", 0.9746, 0.5633, 0.0084], ["Zn", 0.9227, 0.0312, 0.1464], ["O", 0.3927, 0.9381, 0.4756], ["O", 0.1694, 0.4474, 0.4834], ["O", 0.5197, 0.5367, 0.8641], ["O", 0.2708, 0.5602, 0.0985], ["O", 0.4249, 0.3439, 0.0423], ["O", 0.657, 0.8473, 0.1653], ["O", 0.4754, 0.7557, 0.352], ["O", 0.3376, 0.6927, 0.9092], ["O", 0.4452, 0.3221, 0.7964], ["O", 0.638, 0.8303, 0.536], ["O", 0.8218, 0.6159, 0.0761], ["Hf", 0.1277, 0.5071, 0.2134], ["Hf", 0.3164, 0.364, 0.4105], ["O", 0.4977, 0.5732, 0.0952], ["O", 0.0531, 0.2283, 0.479], ["O", 0.7917, 0.5904, 0.7304], ["O", 0.5518, 0.6237, 0.603], ["Hf", 0.7813, 0.9535, 0.5979], ["O", 0.3077, 0.0837, 0.2861], ["Hf", 0.6598, 0.5408, 0.0185], ["Hf", 0.7365, 0.6483, 0.5641], ["Zn", 0.2403, 0.7004, 0.7558], ["Hf", 0.007, 0.1609, 0.6597], ["O", 0.4184, 0.3694, 0.5651], ["O", 0.906, 0.9974, 0.7309], ["O", 0.9918, 0.0953, 0.2925], ["O", 0.9021, 0.7967, 0.8924], ["Hf", 0.8136, 0.4006, 0.7707], ["O", 0.3048, 0.5182, 0.7495], ["O", 0.0199, 0.4214, 0.0987], ["Zn", 0.6551, 0.3199, 0.5163], ["Hf", 0.4004, 0.6299, 0.2315], ["O", 0.0336, 0.7514, 0.4424]]}, "structure_after_r2scan": {"lattice_angstrom": [[10.989, 0.012, -0.081], [0.012, 11.331, 0.007], [-0.081, 0.007, 11.159]], "sites_fractional": [["Hf", 0.6592, 0.8404, 0.342], ["O", 0.0785, 0.5896, 0.6544], ["O", 0.649, 0.713, 0.9511], ["Hf", 0.8234, 0.1448, 0.37], ["Zn", 0.248, 0.072, 0.9196], ["O", 0.2366, 0.6148, 0.3297], ["O", 0.8511, 0.5191, 0.5113], ["Zn", 0.0325, 0.805, 0.2741], ["O", 0.1825, 0.2733, 0.6958], ["O", 0.8521, 0.1177, 0.5516], ["O", 0.1767, 0.9068, 0.9738], ["O", 0.8553, 0.325, 0.3638], ["O", 0.9969, 0.5184, 0.3391], ["O", 0.368, 0.0889, 0.8021], ["Zn", 0.5586, 0.2897, 0.9302], ["Hf", 0.0315, 0.938, 0.8622], ["Zn", 0.5031, 0.735, 0.8668], ["O", 0.6925, 0.4558, 0.1774], ["Hf", 0.1334, 0.4354, 0.7504], ["Hf", 0.3577, 0.2184, 0.6788], ["O", 0.8584, 0.223, 0.7914], ["Hf", 0.3483, 0.2147, 0.1485], ["Hf", 0.7762, 0.0786, 0.8662], ["Zn", 0.105, 0.3051, 0.0246], ["O", 0.8592, 0.7803, 0.6227], ["O", 0.2199, 0.3481, 0.2504], ["O", 0.7561, 0.1007, 0.202], ["Hf", 0.1507, 0.6295, 0.4854], ["O", 0.9247, 0.0393, 0.9732], ["O", 0.9667, 0.4863, 0.8401], ["O", 0.5331, 0.987, 0.2964], ["O", 0.4483, 0.0869, 0.0847], ["Hf", 0.4705, 0.1124, 0.4219], ["Hf", 0.203, 0.7399, 0.0297], ["O", 0.4507, 0.261, 0.3055], ["Zn", 0.4995, 0.0005, 0.7365], ["O", 0.0784, 0.6789, 0.1512], ["O", 0.7806, 0.9568, 0.4082], ["O", 0.3305, 0.7898, 0.1605], ["Hf", 0.3594, 0.4932, 0.9516], ["Hf", 0.3477, 0.9062, 0.2958], ["O", 0.0963, 0.0228, 0.5551], ["Hf", 0.1448, 0.0887, 0.3963], ["Hf", 0.7912, 0.8, 0.0368], ["Hf", 0.9874, 0.3894, 0.4774], ["Zn", 0.5625, 0.3905, 0.2693], ["O", 0.0928, 0.8131, 0.7321], ["Hf", 0.9549, 0.6757, 0.7675], ["O", 0.1992, 0.4042, 0.9162], ["O", 0.1053, 0.0872, 0.8039], ["Zn", 0.0622, 0.8623, 0.5683], ["Hf", 0.7931, 0.5068, 0.3231], ["Hf", 0.6192, 0.0296, 0.1094], ["O", 0.4589, 0.8325, 0.7288], ["Hf", 0.4928, 0.476, 0.6943], ["O", 0.7408, 0.6792, 0.3691], ["O", 0.6563, 0.1605, 0.9713], ["O", 0.426, 0.4862, 0.3313], ["O", 0.0914, 0.6588, 0.9052], ["O", 0.6737, 0.0081, 0.7273], ["O", 0.9127, 0.8617, 0.1622], ["O", 0.6591, 0.3914, 0.6694], ["O", 0.6521, 0.4518, 0.4127], ["O", 0.6446, 0.1805, 0.4224], ["O", 0.2974, 0.1936, 0.479], ["O", 0.7142, 0.404, 0.9184], ["O", 0.9698, 0.3552, 0.6544], ["O", 0.6989, 0.9457, 0.9703], ["O", 0.2863, 0.7106, 0.5725], ["O", 0.1702, 0.9123, 0.332], ["Hf", 0.4546, 0.7846, 0.5583], ["O", 0.1999, 0.1727, 0.0515], ["O", 0.491, 0.1218, 0.5996], ["Zn", 0.9732, 0.5615, 0.0043], ["Zn", 0.923, 0.0322, 0.1464], ["O", 0.3922, 0.9372, 0.4753], ["O", 0.171, 0.4437, 0.4929], ["O", 0.5205, 0.5371, 0.8648], ["O", 0.2698, 0.5608, 0.0993], ["O", 0.427, 0.3451, 0.0449], ["O", 0.6599, 0.8496, 0.1657], ["O", 0.4751, 0.7555, 0.3533], ["O", 0.3341, 0.6906, 0.9089], ["O", 0.4474, 0.3245, 0.7962], ["O", 0.6389, 0.8291, 0.5362], ["O", 0.8229, 0.6212, 0.0697], ["Hf", 0.1258, 0.509, 0.2117], ["Hf", 0.3174, 0.3662, 0.4102], ["O", 0.4969, 0.5759, 0.0943], ["O", 0.0511, 0.2252, 0.4798], ["O", 0.7918, 0.5894, 0.7312], ["O", 0.5506, 0.6238, 0.6016], ["Hf", 0.7829, 0.951, 0.5978], ["O", 0.3079, 0.0833, 0.2852], ["Hf", 0.6602, 0.5442, 0.0159], ["Hf", 0.738, 0.6487, 0.5658], ["Zn", 0.2404, 0.6981, 0.7517], ["Hf", 0.0073, 0.1592, 0.6618], ["O", 0.4237, 0.3681, 0.5644], ["O", 0.9079, 0.9971, 0.7303], ["O", 0.9922, 0.0961, 0.293], ["O", 0.8993, 0.802, 0.8876], ["Hf", 0.8152, 0.3985, 0.7709], ["O", 0.3054, 0.518, 0.7472], ["O", 0.0161, 0.4237, 0.0979], ["Zn", 0.6441, 0.3186, 0.5177], ["Hf", 0.4012, 0.6292, 0.2335], ["O", 0.0334, 0.7522, 0.4426]]}, "run_times": ["r²SCAN and HSE06 on the channel's crystal in our DFT code (8 atoms): 8 s on 16 vCPUs (Intel Xeon).", "melt, quench and vibrations of the glass with PET-MAD, 6 runs (108 atoms): 2,441 to 2,652 s each on 4 vCPUs (AMD EPYC).", "r²SCAN relaxation of the glass in our DFT code, 6 runs (108 atoms): 126 to 662 s each on 16 vCPUs (AMD EPYC, Intel Xeon).", "levels of the glass in our DFT code, once with HSE06 and twice with dielectric-dependent PBE0, 6 runs (108 atoms): 443 to 1,115 s each on 16 vCPUs (AMD EPYC, Intel Xeon).", "melt and quench of the insulator on the channel with PET-MAD, 10 runs (280 atoms): 715 to 3,038 s each on 16 vCPUs (AMD EPYC, Intel Xeon).", "r²SCAN relaxation of the stack in our DFT code, 10 runs (376 atoms): 343 to 700 s each on 16 vCPUs (AMD EPYC, Intel Xeon)."]}